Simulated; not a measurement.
{"formula": "GaSe2", "space_group": "P1", "property": "doping limits", "method": {"name": "r²SCAN+rVV10 supercells of the charged native defects, at one k-point, corrected for their size, and set against HSE06's band edges", "program": "VASP 6.6.1, with our DFT code for the band edges and the permittivity, and pydefect 0.10.1 for the correction", "known_error": "Where two crystals' limits differed by 0.75 eV or more, the one with the lower value had reached the higher measured carrier density in 26 of 26 p-type pairs, mostly against three oxides, and 36 of 47 n-type ones, and in wide gaps the limits can be too hopeful by 0.7 eV or more."}, "notes": ["A limit is the Fermi level at which the first of these native defects costs nothing, and says nothing of whether a dopant dissolves or is shallow."], "caution": "Some of these results are doubtful; see the notes after them.", "values": {"host_band_gap_eV": 1.6, "p_type_limit_above_valence_band_eV": null, "n_type_limit_below_conduction_band_eV": null, "growth_for_these_limits": "the only one that competing phases leave"}, "structure": {"cell": {"a": 3.849, "b": 6.041, "c": 6.901, "alpha": 69.54, "beta": 87.06, "gamma": 81.91}, "sites": [["Ga", "1a", 0, 0, 0], ["Ga", "1a", 0.324, 0.582, 0.739], ["Se", "1a", 0.1234, 0.9949, 0.6667], ["Se", "1a", 0.4014, 0.4863, 0.4292], ["Se", "1a", 0.4973, 0.8919, 0.2387], ["Se", "1a", 0.8427, 0.4184, 0.9709]], "relaxed_in": "r²SCAN+rVV10", "starting_structure": "a calculated one from the Alexandria database"}, "ground_state": {"method": "r²SCAN+rVV10", "program": "our DFT code", "energy_above_hull_meV_per_atom": 82, "magnetic_order": "none"}, "notes_on_the_results": {"notes": ["The limits are from vacancies of Ga and Se; the vacancy of a whole Se₂ group; interstitial Ga and Se; the antisites Ga on Se and Se on Ga. Of the sites of Se, only three were calculated. Net charges are in brackets, with any spin. The elements' usual charges are no guide here, so each is taken with its electrons paired at growing charges of both signs, up to one that is too great for it, and beyond 4 only as far as its ions' full charges lead. Unpaired electrons are tried where one of those states has a level for them. A listed state needn't be the defect's stable one anywhere in the gap, and at a high charge may include carriers that the host traps beside it. A defect that rebuilds its bonds in a way that wasn't calculated may cost less, which would make a limit too hopeful. No group was calculated as an interstitial. The supercell has 48 atoms, and its images lie 10.6 Å apart. There, at one mean-value k-point, away from Γ, VASP relaxed 125 defect structures with PBEsol, and then, with r²SCAN+rVV10, each defect's best at each charge that it held. A relaxation stops, often at its first step in the second functional, once it is predicted to gain under 4 meV more in the first or 8 meV in the second, and that gain is counted. One that runs out of steps may have up to 50 meV left. The size correction (after Kumagai and Oba) uses a static permittivity of 8.3 to 17.6 by axis.", "Aligned by the mean electrostatic potential, HSE06's valence-band top lies 0.31 eV below r²SCAN+rVV10's, and its conduction-band bottom 0.25 eV above r²SCAN+rVV10's, whose gap is 1.04 eV with the supercell's settings. The chemical potentials are bounded by the crystal's competing phases, calculated in our DFT code with r²SCAN+rVV10 at 0 K. Any lower form of its own formula is ignored. These energies put the crystal 82 meV per atom above its competing phases of other formulas, so it is taken as level with them, which narrows the chemical potentials' range or fixes them. No growth is in equilibrium with so unstable a crystal. Its own atoms' chemical potentials are on average 0.08 eV higher than those that are used, and one element's may be many times that, which could shift a limit either way.", "p-type limit: not settled, since the whole cell rearranged around the Se vacancy (3+), which might pin first. The structures that did settle put it at −0.22 eV or more, counted from the valence-band top into the gap. Only with the Fermi level at that value would interstitial Ga (3+) cost nothing. This is with chemical potentials, counted from the elements at 0 K, of −1.74 eV for Ga and 0.00 eV for Se, in equilibrium with elemental Se and solid Ga₂Se₃ from the Materials Project.", "In that growth, with the Fermi level at the valence-band top, the formation energies, in the order in which the donors would pin it, are 0.66 eV for interstitial Ga (3+), 0.71 eV for interstitial Ga (2+, spin 1/2), 1.93 eV for interstitial Se (4+), 0.97 eV for interstitial Se (2+), 0.65 eV for Se on Ga (+), 1.65 eV for the Se₂ vacancy (2+), 1.79 eV for the Se vacancy (2+), 1.13 eV for interstitial Ga (+), 3.52 eV for Ga on Se (3+), 1.44 eV for the Ga vacancy (+) and 1.57 eV for Ga on Se (+). Where a defect costs more at a greater charge, by these energies it never takes that charge with the Fermi level in the gap. For a lower form of Ga on Se (3+) and Ga on Se (5+) there is only a rough estimate from PBEsol, by which each would pin the Fermi level later. Interstitial Ga (3+) has 4 Se at 2.43 to 2.50 Å, and one Se atom has moved 0.8 Å away from it.", "n-type limit: not settled, since the whole cell rearranged around one form of Se on Ga (−) and one form of Se on Ga (5−), which might pin first. The structures that did settle put it at 0.65 eV or more, counted from the conduction-band bottom into the gap. With the Fermi level at that value, the Ga vacancy (2−, spin 1/2) costs nothing. This is in the same growth.", "In that growth, with the Fermi level at the conduction-band bottom, the formation energies, in the order in which the acceptors would pin it, are −1.30 eV for the Ga vacancy (2−, spin 1/2), −1.77 eV for the Ga vacancy (3−), −0.91 eV for Se on Ga (3−), −0.24 eV for the Ga vacancy (−), −0.40 eV for the Se vacancy (2−), −0.37 eV for Se on Ga (2−, spin 1/2), −0.46 eV for Se on Ga (4−, spin 1/2), −0.10 eV for Se on Ga (−), −0.33 eV for Se on Ga (5−), 0.05 eV for the Se vacancy (4−), 1.74 eV for the Se₂ vacancy (4−), 1.65 eV for the Se₂ vacancy (3−, spin 1/2), 1.92 eV for Ga on Se (3−), 1.42 eV for interstitial Se (2−), 1.55 eV for the Se₂ vacancy (2−), 1.70 eV for Ga on Se (2−, spin 1/2), 1.70 eV for interstitial Se (−, spin 1/2), 1.70 eV for Ga on Se (−) and 2.27 eV for interstitial Ga (−). Where a defect costs more at a greater charge, by these energies it never takes that charge with the Fermi level in the gap. For a lower form of the Se vacancy (4−), a lower form of interstitial Ga (−), interstitial Ga (3−), a lower form of interstitial Se (2−) and interstitial Se (4−) there is only a rough estimate from PBEsol, by which each would pin the Fermi level later. Around the Ga vacancy (2−, spin 1/2), its 4 nearest Se (at first 2.33 to 2.48 Å away) move by up to 0.2 Å outwards and 0.5 Å inwards.", "The Ga vacancy (3+), the Ga vacancy (2+), the Se vacancy (4+), the Se₂ vacancy (4+), the Se₂ vacancy (3+), interstitial Se (+), interstitial Se (3+), Se on Ga (3+) and Se on Ga (2+) are left out, since each doesn't hold that charge here, and takes electrons from the valence band or from distant atoms. Whether a defect holds a charge was tested only in PBEsol or r²SCAN, so a state that is left out might be held with the Fermi level between r²SCAN's band edge and HSE06's. A hole or an electron in a wide orbital that is made of a band's own states is taken to move with that band's edge from r²SCAN to HSE06. The formation energies above include that change, which is 0.62 eV for the Ga vacancy (+).", "The remaining notes are on the crystal's structure and ground state.", "At its size, the gap in r²SCAN+rVV10 is typically 20 to 40% too narrow, by our tests, and can be under half the real one."]}, "run_times": {"this_property": ["Our DFT code, r²SCAN single point, 2 runs (6 atoms): 13 s (72 k-points) and 30 s (280 k-points) on 4 vCPUs (AMD EPYC).", "Our DFT code, r²SCAN single point with band energies, 3 runs (6 atoms, 72 k-points): from 17 s (bands at 75 k-points) to 27 s (bands at 216 k-points) on 4 vCPUs (AMD EPYC), summing to 66 s.", "Our DFT code, HSE06 single point with band energies (6 atoms, 112 k-points, bands at 4 k-points): 2.2 min on 16 vCPUs (AMD EPYC).", "Our DFT code, r²SCAN single point with band energies (6 atoms, 144 k-points, bands at 4 k-points): 24 s on 4 vCPUs (Intel Xeon).", "Our DFT code, r²SCAN DFPT Γ-point phonons, permittivity and Born charges with their ground state (6 atoms, 160 k-points, 576-point k-mesh for the density and further k-points of its own for the field's response): 1.9 min on 16 vCPUs (AMD EPYC).", "pydefect, finite-size charge corrections, 155 runs: 1 to 4 s each on 4 vCPUs, summing to 5.5 min.", "Its runs, timed or not, include those on the perfect crystal, and any on an element, but not those behind its hull of competing phases."]}}